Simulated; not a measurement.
{"formula": "Hf3N4", "space_group": "I-43d", "property": "phonon spectrum", "method": {"name": "harmonic phonons by finite displacements in r²SCAN", "program": "The DFT code for the forces and phonopy 4.13 for the interpolation, with our own scripts for the force constants and sums", "known_error": "In our tests of r²SCAN on insulators without moments, the highest optical frequency at Γ, without any longitudinal shift, was typically 1.3% from the measured one (91 crystals) and the entropy at 298 K 1.2% (62), with nine in ten within about 6 and 4%, but one soft polar mode was 30% too low."}, "notes": ["The force constants are from frozen waves at 3 distinct wavevectors, on a superlattice that is at least 11 Å across.", "The LO–TO splitting is from Born charges and ε∞ found by perturbation theory with r²SCAN.", "The sums over the modes are given whether or not the crystal survives to each temperature, and leave out anharmonicity and thermal expansion.", "An instability between the calculated wavevectors could be missed, as could a weak one to a uniform strain.", "The Debye temperature is that of a Debye spectrum with the same mean frequency, and can lie far from the usual one, which rests on the sound waves.", "The dispersion's lines are in the reciprocal axes of the conventional cell, and run from Γ up to the wave that doubles the primitive cell. A point with * is interpolated, which is least sure for the lowest branches, and can make a real mode imaginary. At ζ = 0 the longitudinal modes have their shift for that direction.", "The values leave out spin–orbit coupling.", "The remaining notes are on the crystal's structure and ground state.", "The measured crystal that matches it was made under high pressure, and may be only metastable at normal pressure.", "A real form can lie above another if it is made at high pressure or temperature. DFT can also misrank two forms, as r²SCAN puts rutile above anatase, and hcp Co above bcc.", "The gap in r²SCAN is typically 20 to 30% too narrow, by our tests.", "With spin–orbit coupling a gap in r²SCAN is usually too narrow, so it needn't be nearer the real one than the gap without."], "caution": "The crystal's structure or ground state is in some doubt; see the notes after the results.", "values": {"has_imaginary_modes": false, "highest_frequency_cm-1": 714, "optical_frequencies_at_gamma_cm-1": [91, 91, 91, 101, 101, 140, 140, 140, 181, 210, 210, 210, 222, 222, 222, 319, 319, 319, 327, 412, 412, 412, 422, 422, 422, 503, 503, 503, 519, 519, 519, 602, 619, 619, 681, 681, 681, 702, 702], "frequencies_at_zone_boundary_cm-1": {"N": [65, 65, 92, 92, 105, 105, 130, 130, 154, 154, 159, 159, 182, 182, 200, 200, 230, 230, 335, 335, 392, 392, 433, 433, 457, 457, 468, 468, 486, 486, 557, 557, 581, 581, 594, 594, 648, 648, 664, 664, 693, 693], "H": [106, 106, 106, 106, 106, 106, 121, 121, 121, 121, 194, 194, 201, 201, 201, 201, 201, 201, 382, 382, 382, 382, 414, 414, 452, 452, 452, 452, 452, 452, 576, 576, 576, 576, 576, 576, 678, 678, 678, 678, 678, 678]}, "dispersion_cm-1": {"(ζ, 0, 0)": {"ζ = 0": [0, 0, 0, 91, 91, 91, 101, 101, 140, 140, 140, 181, 210, 210, 222, 222, 222, 223, 319, 319, 327, 392, 412, 412, 422, 422, 422, 503, 503, 503, 518, 519, 519, 602, 619, 619, 636, 681, 681, 681, 702, 702], "ζ = 1/2*": [64, 64, 69, 84, 112, 112, 124, 142, 144, 144, 147, 177, 177, 185, 196, 223, 227, 227, 348, 348, 392, 394, 394, 421, 437, 437, 447, 482, 488, 488, 541, 556, 556, 581, 600, 616, 644, 665, 665, 665, 692, 711], "ζ = 1": [106, 106, 106, 106, 106, 106, 121, 121, 121, 121, 194, 194, 201, 201, 201, 201, 201, 201, 382, 382, 382, 382, 414, 414, 452, 452, 452, 452, 452, 452, 576, 576, 576, 576, 576, 576, 678, 678, 678, 678, 678, 678]}, "(ζ, ζ, 0)": {"ζ = 0": [0, 0, 0, 91, 91, 91, 101, 101, 140, 140, 140, 181, 210, 210, 222, 222, 222, 223, 319, 319, 327, 392, 412, 412, 422, 422, 422, 503, 503, 503, 518, 519, 519, 602, 619, 619, 636, 681, 681, 681, 702, 702], "ζ = 1/4*": [45, 49, 82, 82, 93, 103, 113, 114, 141, 145, 157, 170, 189, 191, 211, 219, 228, 229, 325, 329, 363, 399, 404, 423, 437, 445, 448, 490, 495, 497, 533, 535, 540, 589, 614, 615, 643, 658, 666, 672, 701, 708], "ζ = 1/2": [65, 65, 92, 92, 105, 105, 130, 130, 154, 154, 159, 159, 182, 182, 200, 200, 230, 230, 335, 335, 392, 392, 433, 433, 457, 457, 468, 468, 486, 486, 557, 557, 581, 581, 594, 594, 648, 648, 664, 664, 693, 693]}, "(ζ, ζ, ζ)": {"ζ = 0": [0, 0, 0, 91, 91, 91, 101, 101, 140, 140, 140, 181, 210, 210, 222, 222, 222, 223, 319, 319, 327, 392, 412, 412, 422, 422, 422, 503, 503, 503, 518, 519, 519, 602, 619, 619, 636, 681, 681, 681, 702, 702], "ζ = 1/2*": [92, 92, 94, 94, 94, 94, 114, 114, 168, 168, 168, 168, 170, 170, 215, 215, 215, 215, 383, 383, 383, 383, 433, 433, 444, 444, 477, 477, 477, 477, 577, 577, 577, 577, 621, 621, 626, 626, 670, 670, 670, 670], "ζ = 1": [106, 106, 106, 106, 106, 106, 121, 121, 121, 121, 194, 194, 201, 201, 201, 201, 201, 201, 382, 382, 382, 382, 414, 414, 452, 452, 452, 452, 452, 452, 576, 576, 576, 576, 576, 576, 678, 678, 678, 678, 678, 678]}}, "density_of_states": {"bin_width_cm-1": 40, "percent_of_modes": [0, 5, 10, 10, 9, 9, 0, 0, 4, 5, 6, 9, 4, 3, 8, 4, 9, 5]}, "mean_frequency_cm-1": 362, "mean_frequency_by_element_cm-1": {"Hf": 154, "N": 519}, "debye_temperature_of_the_mean_frequency_K": 695, "widest_gap_cm-1": 87, "branch_groups": [{"branches": 18, "range_cm-1": [0, 232], "kinetic_energy_percent": {"Hf": 97}}, {"branches": 12, "range_cm-1": [319, 503], "kinetic_energy_percent": {"N": 97}}, {"branches": 12, "range_cm-1": [518, 714], "kinetic_energy_percent": {"N": 99}}], "zero_point_energy_meV_per_atom": 67.4, "vibrational_free_energy_meV_per_atom": {"50 K": 67, "100 K": 65, "200 K": 55, "298 K": 38, "600 K": -50, "1000 K": -222}, "vibrational_entropy_J_per_K_mol_atoms": {"50 K": 1.6, "100 K": 5.6, "200 K": 13.4, "298 K": 20.2, "600 K": 35.0, "1000 K": 47.1}, "isochoric_heat_capacity_J_per_K_mol_atoms": {"50 K": 3.6, "100 K": 8.2, "200 K": 14.8, "298 K": 18.8, "600 K": 23.0, "1000 K": 24.2}, "isochoric_specific_heat_at_298_K_J_per_g_K": 0.223, "mean_on_site_force_constant_N_per_m": {"Hf": 307, "N": 234}, "rms_displacement_along_one_axis_at_298_K_Å": {"Hf": 0.057, "N": 0.063}, "rms_displacement_along_one_axis_at_0_K_Å": {"Hf": 0.027, "N": 0.05}}, "structure": {"cell": {"a": 6.708}, "sites": [["Hf", "12a", 0.375, 0, 0.25], ["N", "16c", 0.0649, 0.0649, 0.0649]], "relaxed_in": "r²SCAN", "starting_structure": "a measured one from the Crystallography Open Database"}, "ground_state": {"method": "r²SCAN", "program": "dft", "energy_above_hull_meV_per_atom": 87, "magnetic_order": "none"}, "notes_on_the_results": {"notes": ["The optical frequencies at Γ are without the shift of the longitudinal modes, which takes none above the highest.", "The zone's boundary is listed only where a wave doubles the cell. The softest mode there has 98% of its kinetic energy on Hf, and moves the atoms mostly across the wavevector. Hf moves furthest.", "The remaining notes are on the crystal's structure and ground state.", "The crystal lies 87 meV per atom above another structure of this formula, one from OQMD in space group C2/m."]}, "run_times": {"this_property": ["r²SCAN single point (14 atoms, 6×6×6 k-mesh): 13 s on 4 vCPUs (Intel Xeon).", "r²SCAN single point, 17 runs: from 16 s (14 atoms, 6×6×6 k-mesh) to 44 s (28 atoms, 108 k-points) on 16 vCPUs (AMD EPYC), summing to 9.7 min.", "r²SCAN DFPT permittivity and Born charges with their ground state (14 atoms, 6×6×6 k-mesh, further k-points of its own for the field's response): 16 s on 16 vCPUs (AMD EPYC).", "phonopy, phonon spectrum and thermal properties from given force constants (14 atoms): 3 s on 4 vCPUs (AMD EPYC).", "phonopy, phonon density of states from given force constants (14 atoms): 2 s on 4 vCPUs (Intel Xeon).", "phonopy, phonon dispersion from given force constants (14 atoms): 2 s on 4 vCPUs (Intel Xeon).", "Together these used 2.7 vCPU-hours."]}}